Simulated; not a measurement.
{"film": "amorphous Sc₂O₃", "guest": "Cs", "method": "Plane-wave PAW DFT in our DFT code, at Γ, in fixed periodic cells with one added atom of the guest. Many starts were proposed by a learned potential, and r²SCAN found every structure here, with a cutoff of 330 eV, coarse grids and a held total spin. Energies are single points at those structures, with a free spin and the program's search for lower electronic states, in r²SCAN, r²SCAN+rVV10 and PBEsol at 570 eV, and in HSE06 and DD-PBE0 at 510 eV. (The cutoffs are smooth, and the program's warnings quote their upper ends, 10% higher.) Another method may prefer another site, spin or path than r²SCAN's. DD-PBE0 is PBE0 with 1/ε∞ of exact exchange, here 0.23. A full shell with a wide gap was tested for a magnetic state only in r²SCAN. There is no spin–orbit coupling, and no thermal or zero-point term. A cell's highest filled and lowest empty Kohn–Sham levels are given where they lie at the guest, shifted for its images, which can put them outside the gap.", "cells": "The film is modelled by 6 periodic cells, with no surface, which were chosen from 11 for a low energy and a wide gap. First the learned potential PET-MAD-S 1.6 quenched them from the melt at a median rate of about 300 K/ps, with springs to keep hot anions from pairing. r²SCAN, in an earlier build of our DFT code, then aged each by keeping whichever of over 100 local disturbances lowered it, and r²SCAN+rVV10 relaxed it to zero stress. This record uses 2 of them.", "check_against_measurements": "We found no measured energy of solution or charge level to check these against. Ten ions' bonds in silica, two silicate glasses and As₂Se₃ were a mean of 3.7% from those in X-ray absorption, and mostly too long, which missed our mark of 3%. The measured ions have compensating charges nearby, which these lack, and six are in a glass of another composition.", "known_errors": "Cells scatter by a median 0.14 eV, and in 10 trials another seed's first search moved the stablest energy by a mean of 0.15 eV (each about 6% of a typical one), and at worst by 0.65 eV. In cells four times as large, 9 energies at charge +1 moved by a mean of 0.02 eV (about 1%), 16 at +2 by 0.10 eV (2%), and 10 at higher charges by 0.25 eV (5%), and at worst by 0.53 eV. About a tenth of charged sites have a potential that is centred away from the guest, and can be further off. VASP's r²SCAN, at the same structures, differed from 21 energies of solution by a mean of 0.04 eV (1.5%). A search twice as hard found a site over 0.1 eV lower for 16 of 81 charges, and ended that much higher for 3. Real films have rarer and deeper sites, and other defects, than a few small cells do, and their density may differ.", "film_alone": {"atoms_in_a_cell": {"O": 63, "Sc": 42}, "density_g_per_cm3": 3.88, "r²SCAN_permittivity_at_Γ_as_a_median_of_three_cells": {"static": 20.17, "optical": 4.29}, "gap_at_Γ_eV": {"r²SCAN": 4.35, "r²SCAN+rVV10": 4.34, "PBEsol": 3.83, "HSE06": 5.58, "DD-PBE0": 6.14}}, "definitions": "An energy of solution is that of moving one atom from its own crystal (bcc Cs, relaxed in each semilocal method on a dense mesh), or from the vacuum, to the lowest site found in a cell. Any electrons go to or from the middle of that method's gap. A real contact sets another Fermi level, and each eV higher adds the charge × 1 eV, so a negative energy needn't mean that the metal dissolves. A charge is the whole cell's, and needn't be the guest's oxidation state. Its images are corrected by Kumagai and Oba's scheme. Charges from 0 to +1 were tried. A learned potential relaxed over 100 starts in a cell, in its voids and its bonds, and at each charge r²SCAN relaxed the lowest few and some others. The guest replaces no atom, so a slow reaction with the film could end lower. A charge has values only if r²SCAN leaves no loose electron, hole or spin in the film in at least half of the cells, though the film's own bonds may take up or give a pair of electrons. A level under 0 or over the gap lies in a band. Two of the film's atoms count as bonded up to 0.33 Å over their covalent radii's sum, unless both are Si, Ge, B or P and they share two or more N, O or C neighbours. A bond is listed as broken or made only if their distance also changes by over 0.5 Å, and a metal's contacts with metals, Si or Ge aren't listed.", "stablest_charge_at_mid-gap": {"r²SCAN": "+1", "r²SCAN+rVV10": "+1", "PBEsol": "+1", "HSE06": "+1", "DD-PBE0": "+1"}, "its_mean_energy_of_solution_eV": {"from_its_crystal": {"r²SCAN+rVV10": -0.28, "PBEsol": -0.21}, "from_the_free_atom": {"r²SCAN+rVV10": -1.05, "PBEsol": -0.98, "HSE06": -0.14, "DD-PBE0": -0.16}}, "references'_moments_μB": {"the_free_atom": 1.0}, "methods_agree_on": {"the_sign_from_its_crystal": false, "the_sign_from_the_free_atom": true}, "by_charge": {"+1": {"mean_from_its_crystal_eV": {"r²SCAN+rVV10": -0.28, "PBEsol": -0.21}, "mean_from_the_free_atom_eV": {"r²SCAN+rVV10": -1.05, "PBEsol": -0.98, "HSE06": -0.14, "DD-PBE0": -0.16}, "r²SCAN_lowest_sites": {"cell 1": {"charge_correction_in_that_eV": 0.11, "film's_bonds_changed": {"broken": {"Sc–O": 7}, "made": {"Sc–O": 8}}, "neighbours_Å": "O 2.64, O 2.69, O 2.74, O 2.75, O 2.77, O 2.98, O 3.08, O 3.13, Sc 3.18, O 3.19, O 3.36", "guest's_Bader_charge_e": 0.77, "cell's_moment_μB": 0, "highest_filled_level": {"over_the_film's_valence_edge_eV": -0.01, "share_on_the_guest": 0.04}, "atoms_within_3.6_Å_of_the_guest_xyz": "O -2.52 -0.38 -0.71; O 0.00 -1.49 2.24; O 1.74 1.92 0.90; O 2.16 0.95 -1.40; O 0.51 -1.13 -2.48; O -0.70 2.48 -1.51; O 0.36 -3.05 -0.12; O 2.78 -1.42 0.17; Sc -0.96 0.33 3.01; Sc -1.67 -2.45 1.14; Sc 1.37 2.72 -0.93; O -1.83 1.93 1.75; Sc -2.25 1.10 -2.12; Sc 1.79 -2.36 -1.46; O -2.54 -0.76 2.06; Sc 3.30 0.63 0.38; Sc 1.84 -2.48 1.66; Sc -3.39 0.69 0.87"}, "cell 2": {"from_its_crystal_eV": -0.54, "charge_correction_in_that_eV": 0.14, "film's_bonds_changed": {"broken": {"Sc–O": 51}, "made": {"Sc–O": 59}}, "neighbours_Å": "O 2.54, O 2.98, O 3.00, Sc 3.01, O 3.11, O 3.12, O 3.17, O 3.29, O 3.37, O 3.46, O 3.51, O 3.54, O 3.61", "guest's_Bader_charge_e": 0.81, "cell's_moment_μB": 0, "atoms_within_3.6_Å_of_the_guest_xyz": "O 2.42 0.02 -0.77; O -2.90 -0.67 -0.01; O -1.31 -0.89 2.55; Sc -2.54 0.60 1.50; O 1.13 2.80 -0.78; O -1.31 2.16 1.84; O -0.70 -3.09 -0.05; O -0.99 -1.77 -2.60; O -1.29 0.86 -3.00; Sc 3.22 -1.01 0.74; O 2.02 -2.79 -0.31; O 2.94 1.24 1.36; O 1.26 1.16 -3.04; Sc -0.35 2.52 -2.41; O 1.94 -1.97 2.17; O 0.73 0.59 3.41; Sc -2.51 -2.24 -1.26"}}}}, "charges_with_no_value": {"0": "In r²SCAN an electron lies in the film, away from the guest, in most or all of the cells."}, "run_times": ["the guest's starting places, by geometry alone, 2 runs: 7 s each on 4 vCPUs (AMD EPYC 9755).", "relaxations with a learned potential, and not DFT, 8 runs (106 atoms): 7 to 25 s each on one shared H100.", "relaxations at each charge, in r²SCAN at the searches' cutoff, in our DFT code, 2 runs (106 atoms): 34 to 37 s each on one H100.", "single points in r²SCAN, then r²SCAN+rVV10, then PBEsol, with the search for lower states, in our DFT code, 4 runs (105 to 106 atoms): 90 to 163 s each on 8 vCPUs (AMD EPYC, AMD EPYC 9755).", "single points in HSE06, then DD-PBE0, with the search for lower states, in our DFT code, 2 runs (105 atoms): 17 to 23 s each on one H200.", "relaxations at each charge, in r²SCAN at the searches' cutoff, in our DFT code, 2 runs: 1 to 2 s each on 4 vCPUs (AMD EPYC 9755).", "relaxations of the film with the guest taken out, in r²SCAN at the searches' cutoff, in our DFT code, 2 runs (105 atoms): 46 to 53 s each on 4 vCPUs (AMD EPYC 9755).", "single points in r²SCAN, with the search for lower states, in our DFT code, 2 runs (105 atoms): 85 to 89 s each on 8 vCPUs (AMD EPYC 9755).", "single points in HSE06, then DD-PBE0, with the search for lower states, in our DFT code, 2 runs (106 atoms): 17 to 22 s each on one H100.", "the free atom in r²SCAN, in our DFT code (1 atoms): 30 s on 8 vCPUs (AMD EPYC).", "the free atom in r²SCAN+rVV10, in our DFT code (1 atoms): 37 s on 8 vCPUs (AMD EPYC).", "the free atom in PBEsol, in our DFT code (1 atoms): 22 s on 8 vCPUs (AMD EPYC).", "the free atom in HSE06, in our DFT code (1 atoms): 32 s on 8 vCPUs (AMD EPYC).", "the free atom in DD-PBE0, in our DFT code (1 atoms): 49 s on 8 vCPUs (AMD EPYC 9755).", "the guest's own crystal, relaxed in r²SCAN, in our DFT code (1 atoms): 26 s on 8 vCPUs (AMD EPYC).", "the guest's own crystal, relaxed in r²SCAN+rVV10, in our DFT code (1 atoms): 19 s on 8 vCPUs (AMD EPYC).", "the guest's own crystal, relaxed in PBEsol, in our DFT code (1 atoms): 12 s on 8 vCPUs (AMD EPYC)."]}